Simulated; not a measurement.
{"formula": "Li2PaI8", "space_group": "C2/m", "property": "orbital make-up of the electronic states", "method": {"name": "r²SCAN+rVV10, with Löwdin's projections of the states", "program": "our DFT code", "known_error": "In our tests on 61 crystals, our DFT code and VASP agreed within 0.05 eV on a centre and 1 point on a share nine times in ten, but another choice of orbitals often changes a share by 10 to 60% of itself, and typically moves a centre by 0.1 eV, or by 0.3 for an early metal's d and 0.7 for a metal's p."}, "notes": ["Our DFT code projects the states on free atoms' orbitals, made orthogonal by Löwdin's method, and our own script averages over energy, so counts and shares are approximate.", "A shell's centre is the mean energy of the middle 80% of its filled states, over all its element's atoms, and its marks are the means around their 10% and 90% points. Its count includes its share of the bonds, so a formally empty shell has one too.", "Energies are from the Fermi level, and states are counted down to −12 eV, or −17 for Pa 6d and I 5p. A shell may have gaps between its marks, so its centre is a mean and needn't be a level. Weight in a distant band can pull a mark far out, and the centre too.", "In reality the 5f states of Pa are much changed by spin–orbit coupling and by correlation, which are left out, so their figures are only a rough guide.", "Densities of states are of both spins, and are converged to about 5%, except beside narrow peaks and in dips. Those at the Fermi level are averaged over about 0.1 eV, so beside a steep edge they take in its tail.", "The rest of the states lies in shells that aren't named, such as most elements' outer s, or in no orbital, as between the atoms. Most metals' empty p shells aren't projected on, so their neighbours' counts and shares take in part of that weight.", "The d shell of Pa is wide enough to take in part of the neighbours' states, so its weight in the filled states and at the Fermi level can be too high.", "These states are calculated without spin–orbit coupling, which would split I 5p.", "The remaining notes are on the crystal's structure and ground state.", "Few compounds of Pa have been made, so a missing competing phase is likelier than usual."], "caution": "The crystal's structure or ground state is in some doubt; see the notes after the results.", "structure": {"cell": {"a": 11.996, "b": 11.582, "c": 6.658, "beta": 95.62}, "sites": [["Li", "4i", 0.2593, 0, 0.7194], ["Pa", "2a", 0, 0, 0], ["I", "4i", 0.1981, 0, 0.2934], ["I", "4i", 0.4824, 0, 0.7482], ["I", "8j", 0.1119, 0.1814, 0.782]], "relaxed_in": "r²SCAN+rVV10", "starting_structure": "a calculated one from the Alexandria database"}, "values": {"filled_shells": {"Pa 6d": {"electrons_per_atom": 2.8, "centre_eV": null, "lower_mark_eV": null, "upper_mark_eV": -2.6}, "Pa 5f": {"electrons_per_atom": 1.7, "centre_eV": -2.29, "lower_mark_eV": -3.0, "upper_mark_eV": -1.5}, "I 5p": {"electrons_per_atom": 5.2, "centre_eV": -2.66, "lower_mark_eV": -4.0, "upper_mark_eV": -1.4}}, "states_at_the_fermi_level_per_eV_per_atom": 0.14, "mean_states_per_eV_per_atom_in_ranges_from_the_fermi_level": {"−1.5 to 0 eV": 0.26, "−0.3 to 0 eV": 0.081, "0 to 0.3 eV": 0.62, "0 to 1.5 eV": 0.91}, "shares_at_the_fermi_level_percent": {"Pa 5f": 59, "I 5p": 39, "the rest": 2}, "states_at_the_fermi_level_per_eV_per_atom_of_its_element": {"Pa 6d": 0.001, "Pa 5f": 0.94, "I 5p": 0.077}}, "ground_state": {"method": "r²SCAN+rVV10", "program": "our DFT code", "energy_above_hull_meV_per_atom": 89, "magnetic_order": "none"}, "notes_on_the_results": {"notes": ["Part of Pa 6d lies far down, among the s bands, which pull its lower mark down to −13.1 eV, and can pull its centre too, which comes out at −4.70 eV, so neither is given as a value.", "Within 1.5 eV of the Fermi level the density of states, per eV and atom and averaged over about 0.1 eV, is highest (2.83) at +0.40 eV. It stays above half of that from +0.28 to +0.78 eV. Within 1.5 eV of the Fermi level it is lowest (0.000) at the upper end of that range.", "The remaining notes are on the crystal's structure and ground state.", "In our runs, under 1% of the halogen-rich crystals that began from a measured structure were metals without moments. So the real crystal may distort, split its valences or take moments, and have a gap, though HSE06 seldom opened one in such a metal's own structure.", "Spin–orbit coupling takes the ground state's density of states at the Fermi level from 0.14 to 0.38 per eV per atom."]}, "run_times": {"this_property": ["Our DFT code, r²SCAN+rVV10 single point with density of states (11 atoms, 150 k-points, 640-point k-mesh for the density of states): 2.2 min on 16 vCPUs (Intel Xeon)."]}}